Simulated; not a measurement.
{"film": "amorphous Al₂O₃", "guest": "Bi", "charge": "+1", "method": "Plane-wave PAW DFT in our DFT code, at Γ, in fixed periodic cells with one added atom of the guest. Many starts were proposed by a learned potential, and r²SCAN found every structure here, with a cutoff of 330 eV, coarse grids and a held total spin. Energies are single points at those structures, with a free spin and the program's search for lower electronic states, in r²SCAN, r²SCAN+rVV10 and PBEsol at 570 eV, and in HSE06 and DD-PBE0 at 510 eV. (The cutoffs are smooth, and the program's warnings quote their upper ends, 10% higher.) Another method may prefer another site, spin or path than r²SCAN's. DD-PBE0 is PBE0 with 1/ε∞ of exact exchange, here 0.36. A full shell with a wide gap was tested for a magnetic state only in r²SCAN. There is no spin–orbit coupling, and no thermal or zero-point term. A cell's highest filled and lowest empty Kohn–Sham levels are given where they lie at the guest, shifted for its images, which can put them outside the gap.", "cells": "The film is modelled by 6 periodic cells, with no surface, which were chosen from 8 for a low energy and a wide gap. First the learned potential PET-MAD-S 1.6 quenched them from the melt at a median rate of about 60 K/ps, with springs to keep hot anions from pairing. r²SCAN, in an earlier build of our DFT code, then aged each by keeping whichever of over 100 local disturbances lowered it, and r²SCAN+rVV10 relaxed it to zero stress. This record uses 4 of them.", "check_against_measurements": "This film and charge haven't been checked. In the method's main check, which it missed, singly charged ions' barriers in SiO₂ and As₂Se₃ were about a quarter too low. Six looser comparisons were from 56% too low to 31% too high, and four disputed or doubtful measurements were missed by factors of 2 to 9.", "known_errors": "Cells' barriers scatter by a median 21% of their mean. A missed chain leaves a barrier too high, and a missed site too low. Searched twice as hard from another seed, 11 barriers under 2.8 eV moved by a mean of 7% (37% at worst). Higher ones are usually too high: 11 moved by a mean of 12% (39% at worst), mostly downwards. The RPA, at r²SCAN's structures, differed from 113 full shells' barriers by a mean of 4%, and VASP's r²SCAN from 14 barriers by 1%. In cells four times as large, 9 barriers at charge +1 moved by a mean of 1.4%, and 3 other saddles weren't found again. Real films have rarer and deeper traps, and other defects, than a few small cells do.", "film_alone": {"atoms_in_a_cell": {"Al": 44, "O": 66}, "density_g_per_cm3": 3.18, "r²SCAN_permittivity_at_Γ_as_a_median_of_three_cells": {"static": 7.99, "optical": 2.79}, "gap_at_Γ_eV": {"r²SCAN": 4.46, "r²SCAN+rVV10": 4.38, "PBEsol": 3.7, "HSE06": 5.53, "DD-PBE0": 7.41}}, "definitions": "A cell's barrier is the highest top on the lowest chain of hops found that takes the guest from its lowest site to a site at least 10 Å away, and counts from the lowest site. The search, in r²SCAN, pulled the guest from the low sites in many directions, ran elastic bands between some of them, converged the saddles that mattered, and relaxed to both sides of each. The other methods were run only at the first site and r²SCAN's one or two highest tops, so they can miss their own highest. It's that atom's own barrier, with no field and no other defect. The charge is the whole cell's, and the barrier has no correction for its images. The film's strain energy is that of its atoms as they stand, with the guest taken away, over the untouched film. Its lasting change compares the last site with the first, each emptied and relaxed. Two of the film's atoms count as bonded up to 0.33 Å over their covalent radii's sum, unless both are Si, Ge, B or P and they share two or more N, O or C neighbours. A bond is listed as broken or made only if their distance also changes by over 0.5 Å, and a metal's contacts with metals, Si or Ge aren't listed.", "this_charge's_mean_energy_over_the_stablest_at_mid-gap_eV": {"r²SCAN": 0.78, "HSE06": 1.31}, "mean_barrier_eV": {"r²SCAN": 4.48, "r²SCAN+rVV10": 4.44, "PBEsol": 4.08, "HSE06": 4.48, "DD-PBE0": 4.62}, "methods_spread_percent_of_r²SCAN's": 12, "methods_agree_on_the_cells'_order": true, "rates": {"about": "log₁₀ of the rate a second of such a move, from each method's mean barrier, with an assumed prefactor of 10¹³ a second, no field, and the film and the charge unchanged. An error of 0.2 eV is 1.5 powers of ten at 400 °C.", "100 °C": {"r²SCAN": -47.5, "r²SCAN+rVV10": -47.0, "PBEsol": -42.1, "HSE06": -47.5, "DD-PBE0": -49.4, "r²SCAN's_slowest_and_fastest_cells": [-61.7, -37.9]}, "400 °C": {"r²SCAN": -20.5, "r²SCAN+rVV10": -20.2, "PBEsol": -17.5, "HSE06": -20.5, "DD-PBE0": -21.6, "r²SCAN's_slowest_and_fastest_cells": [-28.4, -15.2]}}, "by_cell": {"cell 1": {"search": "6 paths that a learned potential proposed, 312 pulls and 14 bands met 95 sites and 27 converged saddles, in 11,576 force calls, of which the last 4,867 gained little or nothing.", "barrier_eV": {"r²SCAN": 3.77, "r²SCAN+rVV10": 3.78, "PBEsol": 3.58, "HSE06": 3.7, "DD-PBE0": 3.77}, "r²SCAN": {"lowest_site": {"film's_bonds_changed": {"broken": {"Al–O": 1}, "made": {"Al–O": 1}}, "neighbours_Å": "O 2.33, O 2.50, O 2.51, O 2.56, O 2.60", "guest's_Bader_charge_e": 0.71, "cell's_moment_μB": 0, "highest_filled_level": {"over_the_film's_valence_edge_eV": 2.19, "share_on_the_guest": 0.52}, "film's_strain_energy_eV": 1.25, "atoms_within_3.6_Å_of_the_guest_xyz": "O -1.61 1.69 0.09; O 2.34 0.21 -0.86; O 0.82 2.32 -0.49; O -1.94 -1.55 0.61; O 0.96 -2.17 -1.07; Al -0.83 2.58 -1.15; Al 1.97 -1.06 -1.97; Al -2.66 -1.11 -0.98; Al 3.11 -0.37 0.89; Al -2.27 1.69 1.65; Al 0.82 -1.72 2.70; O 2.14 -0.54 2.50; O 0.81 -2.93 1.40; Al -2.31 -0.77 2.30; O -1.01 1.73 -2.70; O -1.48 0.77 2.95; O -1.70 -1.93 -2.22; O 0.99 -0.36 -3.24; Al -0.97 -3.08 1.19; Al 2.70 2.03 -1.11; O -1.01 -1.98 2.81"}, "highest_top": {"distance_from_the_lowest_site_Å": 5.7, "film's_bonds_changed_since_then": {"broken": {"Al–O": 3}, "made": {"Al–O": 1}}, "neighbours_Å": "O 2.14, O 2.30, O 2.39, O 2.50, Al 2.63", "guest's_Bader_charge_e": 0.72, "cell's_moment_μB": 0, "highest_filled_level": {"over_the_film's_valence_edge_eV": 1.94, "share_on_the_guest": 0.4}, "film's_strain_energy_eV": 5.26, "atoms_within_3.6_Å_of_the_guest_xyz": "O 1.46 -0.36 -1.52; O 0.30 -2.27 0.21; O -0.79 2.24 0.29; O -2.39 0.26 0.71; Al 2.04 1.65 0.17; O 1.20 2.13 -1.25; Al 1.17 -2.10 -1.51; Al -1.89 0.02 2.35; O -0.58 1.14 2.76; O -1.33 -1.61 2.24; Al 1.24 1.00 -2.70; Al -0.52 2.79 -1.42; Al -0.10 2.61 1.86; Al -1.42 -2.79 0.76; Al -2.64 2.00 0.21; O 1.71 2.50 1.72; O -0.26 -2.23 -2.66; O -0.36 1.85 -2.95"}, "hops": [{"top_eV": 3.77, "neighbours_at_the_top_Å": "O 2.14, O 2.30, O 2.39, O 2.50, Al 2.63", "next_site_eV": 1.43, "neighbours_there_Å": "O 2.31, O 2.33, O 2.42, O 2.46, Al 2.75, Al 3.18", "guest_moves_Å": 7.6, "film's_largest_move_Å": 0.9, "lesser_sites_passed": 7}, {"top_eV": 2.76, "neighbours_at_the_top_Å": "O 2.20, O 2.31, O 2.47, Al 2.72", "next_site_eV": 2.02, "neighbours_there_Å": "O 2.26, O 2.36, O 2.52, Al 2.59, Al 2.70", "guest_moves_Å": 2.0, "film's_largest_move_Å": 0.8}, {"top_eV": 3.5, "neighbours_at_the_top_Å": "O 2.13, O 2.41, Al 2.54, O 2.64, Al 2.71, O 2.73", "next_site_eV": 2.22, "neighbours_there_Å": "O 2.12, O 2.41, O 2.64, O 2.65, Al 2.73, Al 2.79", "guest_moves_Å": 0.5, "film's_largest_move_Å": 2.7, "lesser_sites_passed": 1}, {"top_eV": 3.65, "neighbours_at_the_top_Å": "O 2.23, O 2.24, O 2.42, Al 2.62", "next_site_eV": 2.5, "neighbours_there_Å": "O 2.23, O 2.29, O 2.43, O 2.65, O 2.69, Al 2.89", "guest_moves_Å": 1.9, "film's_largest_move_Å": 0.8}, {"top_eV": 3.41, "neighbours_at_the_top_Å": "O 2.29, O 2.35, O 2.46, Al 2.96", "next_site_eV": 1.54, "neighbours_there_Å": "O 2.22, O 2.28, O 2.70, Al 2.72, Al 3.12, Al 3.21", "guest_moves_Å": 1.9, "film's_largest_move_Å": 0.9, "lesser_sites_passed": 2}, {"top_eV": 3.26, "top_is": "a site with next to no barrier beside it", "neighbours_at_the_top_Å": "O 2.34, O 2.49, O 2.52, Al 2.70", "next_site_eV": 3.26, "neighbours_there_Å": "O 2.34, O 2.49, O 2.52, Al 2.70", "guest_moves_Å": 1.3, "film's_largest_move_Å": 0.7}], "film's_bonds_changed_at_the_end": {"broken": {"Al–O": 10}, "made": {"Al–O": 10}}, "lasting_change_in_the_film_eV": 2.92}}, "cell 2": {"search": "8 paths that a learned potential proposed, 243 pulls and 8 bands met 139 sites and 44 converged saddles, in 11,509 force calls, of which the last 5,007 gained little or nothing.", "barrier_eV": {"r²SCAN": 5.53, "r²SCAN+rVV10": 5.51, "PBEsol": 5.16, "HSE06": 5.52, "DD-PBE0": 5.64}, "r²SCAN": {"lowest_site": {"film's_bonds_changed": {"broken": {"Al–O": 5}, "made": {"Al–O": 5}}, "neighbours_Å": "O 2.27, O 2.43, O 2.44, O 2.66, Al 2.71, Al 2.80", "guest's_Bader_charge_e": 0.68, "cell's_moment_μB": 0, "highest_filled_level": {"over_the_film's_valence_edge_eV": 1.42, "share_on_the_guest": 0.47}, "lowest_empty_level": {"over_the_film's_valence_edge_eV": 3.98, "share_on_the_guest": 0.4}, "film's_strain_energy_eV": 1.6, "atoms_within_3.6_Å_of_the_guest_xyz": "O -1.79 1.14 -0.80; O -0.72 -2.28 -0.40; O 2.28 0.03 0.85; O 1.03 2.42 -0.40; Al 2.33 1.31 -0.49; Al -0.98 -0.08 2.63; O -0.38 -1.80 2.47; O -2.49 0.31 1.82; Al -1.93 0.33 -2.41; Al -2.65 1.79 0.71; Al -0.76 -2.27 -2.30; Al -0.03 -3.15 1.07; O 1.66 -2.97 0.54; O -2.48 -1.56 -1.82; O -0.40 1.65 3.01; O -0.70 -0.71 -3.31; O 2.91 -1.68 -1.02; Al 3.00 -1.68 0.76"}, "highest_top": {"distance_from_the_lowest_site_Å": 3.0, "film's_bonds_changed_since_then": {"broken": {"Al–O": 11}, "made": {"Al–O": 7}}, "neighbours_Å": "O 2.27, O 2.30, O 2.36, O 2.51, Al 2.54, Al 3.01", "guest's_Bader_charge_e": 0.83, "cell's_moment_μB": 0, "highest_filled_level": {"over_the_film's_valence_edge_eV": 0.84, "share_on_the_guest": 0.27}, "lowest_empty_level": {"over_the_film's_valence_edge_eV": 2.57, "share_on_the_guest": 0.38}, "film's_strain_energy_eV": 7.38, "atoms_within_3.6_Å_of_the_guest_xyz": "O -2.10 -0.54 0.66; O 0.83 2.12 0.33; O 1.02 0.82 -1.96; O -0.48 0.91 2.29; Al -1.03 -0.98 -2.10; O 2.04 -1.90 -0.21; Al 2.27 1.66 -0.88; O 2.50 0.33 1.57; Al 0.99 -2.64 1.05; Al 1.19 0.21 2.78; O 0.50 -1.80 -2.41; Al -2.81 1.07 0.72; O 1.05 -1.62 2.44; Al -0.38 2.74 1.60; O -0.75 -3.03 0.72; Al 2.30 -1.32 -2.01; Al -2.13 -2.11 1.47; O 3.23 0.04 -1.06; O -2.02 2.67 0.83; Al 3.35 -0.85 0.62"}, "hops": [{"top_eV": 3.9, "neighbours_at_the_top_Å": "O 2.33, O 2.38, O 2.58", "next_site_eV": 0.03, "neighbours_there_Å": "O 2.32, O 2.40, O 2.47, O 2.64, Al 2.75, Al 2.85", "guest_moves_Å": 0.1, "film's_largest_move_Å": 1.3, "lesser_sites_passed": 2}, {"top_eV": 5.53, "neighbours_at_the_top_Å": "O 2.27, O 2.30, O 2.36, O 2.51, Al 2.54, Al 3.01", "next_site_eV": 3.47, "neighbours_there_Å": "O 2.20, O 2.43, Al 2.60, O 2.62, O 2.65, Al 2.98", "guest_moves_Å": 2.6, "film's_largest_move_Å": 2.9, "lesser_sites_passed": 4}, {"top_eV": 5.34, "neighbours_at_the_top_Å": "O 2.17, O 2.40, O 2.45, O 2.47, Al 2.57, O 2.65", "next_site_eV": 0.51, "neighbours_there_Å": "O 2.17, O 2.25, O 2.42, O 2.50, Al 2.66, Al 2.79, Al 2.82", "guest_moves_Å": 4.9, "film's_largest_move_Å": 2.1, "lesser_sites_passed": 6}, {"top_eV": 3.8, "neighbours_at_the_top_Å": "O 2.07, O 2.31, O 2.47, O 2.58, Al 2.73, Al 2.76", "next_site_eV": 1.18, "neighbours_there_Å": "O 2.23, O 2.30, O 2.50, Al 2.63, O 2.67, Al 2.80", "guest_moves_Å": 3.3, "film's_largest_move_Å": 2.3, "lesser_sites_passed": 6}, {"top_eV": 4.29, "neighbours_at_the_top_Å": "O 2.21, O 2.35, O 2.49, O 2.54, Al 2.55, O 2.74, Al 2.80", "next_site_eV": 2.37, "neighbours_there_Å": "O 2.15, O 2.44, O 2.50", "guest_moves_Å": 2.2, "film's_largest_move_Å": 1.9, "lesser_sites_passed": 4}, {"top_eV": 4.63, "neighbours_at_the_top_Å": "O 2.21, O 2.29, O 2.59, O 2.62, Al 2.85", "next_site_eV": 4.21, "neighbours_there_Å": "O 2.13, O 2.32, O 2.48, Al 2.65, Al 3.19", "guest_moves_Å": 5.1, "film's_largest_move_Å": 1.8, "lesser_sites_passed": 6}], "film's_bonds_changed_at_the_end": {"broken": {"Al–O": 10}, "made": {"Al–O": 8}}, "lasting_change_in_the_film_eV": -0.16}}, "cell 3": {"search": "3 paths that a learned potential proposed, 224 pulls and 16 bands met 118 sites and 27 converged saddles, in 10,641 force calls, of which the last 5,045 gained little or nothing.", "barrier_eV": {"r²SCAN": 4.76, "r²SCAN+rVV10": 4.69, "PBEsol": 4.01, "HSE06": 4.79, "DD-PBE0": 5.01}, "r²SCAN": {"lowest_site": {"film's_bonds_changed": {"broken": {"Al–O": 4}, "made": {"Al–O": 3}}, "neighbours_Å": "O 2.20, O 2.23, O 2.61, Al 2.78, Al 2.85", "guest's_Bader_charge_e": 0.66, "cell's_moment_μB": 0, "highest_filled_level": {"over_the_film's_valence_edge_eV": 1.56, "share_on_the_guest": 0.42}, "film's_strain_energy_eV": 3.3, "atoms_within_3.6_Å_of_the_guest_xyz": "O -0.37 -0.09 -2.16; O -1.93 -1.12 -0.15; O 2.09 1.33 -0.81; Al 1.23 -2.49 0.13; Al -1.02 1.64 2.11; O -1.25 -0.08 2.63; O 2.30 -1.54 1.36; O -0.27 -3.01 0.83; Al -0.28 -1.79 -2.58; O -1.11 2.93 0.82; O 1.04 -2.54 -1.72; Al -1.99 -2.41 1.07; O -0.99 2.46 -2.03; Al 0.18 1.35 -3.11; Al -2.11 2.61 -0.64; O -3.23 1.41 -0.06; Al 2.90 0.38 -1.97"}, "highest_top": {"distance_from_the_lowest_site_Å": 4.6, "film's_bonds_changed_since_then": {"broken": {"Al–O": 6}, "made": {"Al–O": 7}}, "neighbours_Å": "O 2.37, O 2.40, O 2.54, Al 2.70, O 2.72, Al 3.06", "guest's_Bader_charge_e": 0.65, "cell's_moment_μB": 0, "highest_filled_level": {"over_the_film's_valence_edge_eV": 2.22, "share_on_the_guest": 0.4}, "film's_strain_energy_eV": 5.68, "atoms_within_3.6_Å_of_the_guest_xyz": "O 1.07 0.24 -2.10; O 0.62 -0.13 2.32; O -1.77 -1.53 -0.98; Al 1.51 -2.24 0.00; O -0.04 -2.47 1.13; O 2.04 1.78 0.76; O 0.02 2.83 0.05; O -2.18 -0.67 1.71; Al -1.77 -2.15 0.72; Al 0.64 2.45 1.73; Al 0.56 -1.29 -2.81; O 0.66 -2.58 -1.66; Al 1.64 2.51 -0.93; Al -0.99 -0.03 2.99; Al -1.77 2.63 0.26; O 2.99 -1.21 -0.72; O -0.85 1.94 2.65; Al 0.88 -1.92 2.73; Al 2.90 -0.01 -2.08; O -3.21 1.58 0.42"}, "hops": [{"top_eV": 3.5, "neighbours_at_the_top_Å": "O 2.15, O 2.51, O 2.72, Al 2.85", "next_site_eV": 3.18, "neighbours_there_Å": "O 2.26, O 2.28, O 2.38, Al 3.06", "guest_moves_Å": 3.5, "film's_largest_move_Å": 1.3, "lesser_sites_passed": 5}, {"top_eV": 4.76, "neighbours_at_the_top_Å": "O 2.37, O 2.40, O 2.54, Al 2.70, O 2.72, Al 3.06", "next_site_eV": 4.06, "neighbours_there_Å": "O 2.17, O 2.27, O 2.44, O 2.50, Al 2.62", "guest_moves_Å": 2.3, "film's_largest_move_Å": 1.3, "lesser_sites_passed": 1}, {"top_eV": 4.53, "neighbours_at_the_top_Å": "O 2.12, O 2.17, O 2.45, Al 2.56, O 2.65, Al 2.79", "next_site_eV": 2.88, "neighbours_there_Å": "O 2.13, O 2.26, O 2.35, Al 2.54, Al 3.00", "guest_moves_Å": 3.4, "film's_largest_move_Å": 1.4, "lesser_sites_passed": 4}, {"top_eV": 3.14, "neighbours_at_the_top_Å": "O 2.14, O 2.27, O 2.33, Al 2.53, Al 2.96", "next_site_eV": 2.03, "neighbours_there_Å": "O 2.22, O 2.29, O 2.29, Al 2.53, Al 2.98", "guest_moves_Å": 0.3, "film's_largest_move_Å": 1.2}, {"top_eV": 2.67, "neighbours_at_the_top_Å": "O 2.18, O 2.26, O 2.39, Al 2.62", "next_site_eV": 2.42, "neighbours_there_Å": "O 2.18, O 2.31, O 2.38, Al 2.71", "guest_moves_Å": 0.9, "film's_largest_move_Å": 0.9, "lesser_sites_passed": 1}, {"top_eV": 3.53, "neighbours_at_the_top_Å": "O 2.25, O 2.29, O 2.45, Al 2.60, O 2.64, Al 2.72", "next_site_eV": 1.95, "neighbours_there_Å": "O 2.24, O 2.31, O 2.42, O 2.46, O 2.52, Al 2.75, Al 3.13", "guest_moves_Å": 3.6, "film's_largest_move_Å": 1.3, "lesser_sites_passed": 2}], "film's_bonds_changed_at_the_end": {"broken": {"Al–O": 6}, "made": {"Al–O": 8}}, "lasting_change_in_the_film_eV": -0.65}}, "cell 4": {"search": "5 paths that a learned potential proposed, 498 pulls and 19 bands met 180 sites and 43 converged saddles, in 17,447 force calls, of which the last 5,288 gained little or nothing.", "barrier_eV": {"r²SCAN": 3.85, "r²SCAN+rVV10": 3.79, "PBEsol": 3.56, "HSE06": 3.93, "DD-PBE0": 4.06}, "r²SCAN": {"lowest_site": {"film's_bonds_changed": {"broken": {"Al–O": 3}, "made": {"Al–O": 4}}, "neighbours_Å": "O 2.16, O 2.41, Al 2.74", "guest's_Bader_charge_e": 0.69, "cell's_moment_μB": 0, "highest_filled_level": {"over_the_film's_valence_edge_eV": 0.92, "share_on_the_guest": 0.44}, "lowest_empty_level": {"over_the_film's_valence_edge_eV": 3.18, "share_on_the_guest": 0.55}, "film's_strain_energy_eV": 3.77, "atoms_within_3.6_Å_of_the_guest_xyz": "O 0.04 0.38 -2.13; O 0.40 -2.17 -0.97; Al -2.70 0.22 -0.41; O -1.41 -1.81 1.62; O -1.35 1.28 2.59; Al 0.12 -1.25 -2.95; O 1.21 2.13 2.08; Al -1.67 -0.48 2.80; Al 1.81 -2.91 -0.09; O 3.04 -1.62 -0.13; Al -0.19 1.97 -2.95; O -3.23 -1.48 -0.40; O -2.82 0.24 -2.19"}, "highest_top": {"distance_from_the_lowest_site_Å": 7.7, "film's_bonds_changed_since_then": {"broken": {"Al–O": 15}, "made": {"Al–O": 17}}, "neighbours_Å": "O 2.16, O 2.58, O 2.70, Al 2.96, Al 2.97", "guest's_Bader_charge_e": 0.69, "cell's_moment_μB": 0.0, "guest's_Hirshfeld_moment_μB": 0.05, "highest_filled_level": {"over_the_film's_valence_edge_eV": 1.94, "share_on_the_guest": 0.5}, "lowest_empty_level": {"over_the_film's_valence_edge_eV": 3.09, "share_on_the_guest": 0.5}, "film's_strain_energy_eV": 3.92, "atoms_within_3.6_Å_of_the_guest_xyz": "O 0.82 -0.52 1.93; O 0.22 2.04 1.57; O -2.04 1.77 0.01; O 0.06 -2.81 0.53; O -1.53 0.56 -2.41; Al -0.15 -0.65 -2.88; Al -2.74 0.41 -1.06; Al 1.51 0.98 2.42; Al -1.62 1.79 1.81; O 0.85 0.99 -2.85; Al 0.50 -2.20 2.18; O 1.25 -1.70 -2.36; O 2.71 -1.66 -0.26; Al 1.38 -2.78 -0.87; O -1.19 -2.02 -2.28; O 3.01 0.85 1.52; O -1.53 0.60 3.10; O -3.25 -1.26 -0.63"}, "hops": [{"top_eV": 2.15, "neighbours_at_the_top_Å": "O 2.35, O 2.36, O 2.59", "next_site_eV": 0.87, "neighbours_there_Å": "O 2.40, O 2.48, O 2.62, O 2.64", "guest_moves_Å": 1.4, "film's_largest_move_Å": 1.1, "lesser_sites_passed": 4}, {"top_eV": 3.78, "neighbours_at_the_top_Å": "O 2.14, O 2.28, Al 2.90", "next_site_eV": 2.18, "neighbours_there_Å": "O 2.17, O 2.24, O 2.25, Al 2.66, Al 3.08", "guest_moves_Å": 6.1, "film's_largest_move_Å": 2.1, "lesser_sites_passed": 8}, {"top_eV": 3.52, "top_is": "the highest point of a pull or a band, as no saddle converged", "neighbours_at_the_top_Å": "O 2.22, O 2.43, O 2.52, O 2.53, Al 2.63", "next_site_eV": 1.88, "neighbours_there_Å": "O 2.26, O 2.44, O 2.51, O 2.55, Al 2.64", "guest_moves_Å": 1.5, "film's_largest_move_Å": 1.4, "lesser_sites_passed": 3}, {"top_eV": 3.56, "neighbours_at_the_top_Å": "O 2.10, O 2.41, O 2.58, O 2.60, Al 2.71", "next_site_eV": 1.62, "neighbours_there_Å": "O 2.07, O 2.32, O 2.38, O 2.48, Al 2.66, Al 2.84", "guest_moves_Å": 2.7, "film's_largest_move_Å": 1.3, "lesser_sites_passed": 1}, {"top_eV": 3.49, "neighbours_at_the_top_Å": "O 2.25, O 2.35, O 2.47, Al 2.82", "next_site_eV": 2.05, "neighbours_there_Å": "O 2.24, O 2.27, O 2.53, O 2.54, Al 2.68, Al 2.81", "guest_moves_Å": 2.5, "film's_largest_move_Å": 2.3, "lesser_sites_passed": 2}, {"top_eV": 3.85, "neighbours_at_the_top_Å": "O 2.16, O 2.58, O 2.70, Al 2.96, Al 2.97", "next_site_eV": 1.71, "neighbours_there_Å": "O 2.23, O 2.44, Al 2.72, Al 2.97, Al 3.06", "guest_moves_Å": 4.4, "film's_largest_move_Å": 1.4, "lesser_sites_passed": 3}], "film's_bonds_changed_at_the_end": {"broken": {"Al–O": 14}, "made": {"Al–O": 14}}, "lasting_change_in_the_film_eV": 1.21}}}, "doubts": ["Some of these results are doubtful; see the notes after them."], "notes_on_the_results": {"doubts": ["In cell 1 the guest leaves the film damaged, so a lower way probably exists, which may be a collective one.", "In cell 4 the guest leaves the film damaged, so a lower way probably exists, which may be a collective one."]}, "run_times": ["further relaxations at one charge, in r²SCAN at the searches' cutoff, in our DFT code, 4 runs (111 atoms): 1,139 to 4,795 s each on 8 vCPUs (AMD EPYC, Intel Xeon).", "a stretch of the search for hops, in r²SCAN at the searches' cutoff, in our DFT code, 13 runs (111 atoms): 4 to 7,649 s each on 16 vCPUs (AMD EPYC, Intel Xeon, Intel Xeon 6975P-C).", "searches for saddles and their ends with a learned potential, and not DFT, 8 runs (111 atoms): 232 to 688 s each on one shared H100.", "saddles from proposed paths, in r²SCAN at the searches' cutoff, in our DFT code, 4 runs (111 atoms): 1,801 to 6,980 s each on 8 vCPUs (Intel Xeon).", "single points in r²SCAN, with the search for lower states, in our DFT code, 16 runs (110 to 111 atoms): 85 to 807 s each on 8 vCPUs (AMD EPYC, AMD EPYC 9755, Intel Xeon, Intel Xeon 6975P-C).", "single points in r²SCAN, then r²SCAN+rVV10, then PBEsol, with the search for lower states, in our DFT code, 11 runs (111 atoms): 71 to 415 s each on 8 vCPUs (AMD EPYC, AMD EPYC 9755, Intel Xeon).", "single points in HSE06, then DD-PBE0, with the search for lower states, in our DFT code, 6 runs (111 atoms): 27 to 55 s each on one H100.", "relaxations of the film with the guest taken out, in r²SCAN at the searches' cutoff, in our DFT code, 4 runs (110 atoms): 119 to 1,117 s each on 4 vCPUs (AMD EPYC, AMD EPYC 9755, Intel Xeon).", "bands that could complete a lower chain, in r²SCAN at the searches' cutoff, in our DFT code, 3 runs (111 atoms): 41 to 52 s each on one H100.", "single points in HSE06, then DD-PBE0, with the search for lower states, in our DFT code, 5 runs (111 atoms): 396 to 640 s each on 16 vCPUs (AMD EPYC, Intel Xeon).", "a stretch of the search for hops, in r²SCAN at the searches' cutoff, in our DFT code (111 atoms): 493 s on one H100."]}